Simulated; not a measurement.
{"formula": "VMoRh6", "space_group": "P-6m2", "property": "plasma frequency and Fermi velocity", "method": {"name": "r²SCAN", "program": "The DFT code and BoltzTraP2 26.3.1", "known_error": "In our tests on 28 metals, its plasma frequencies missed the measured ones by 13% in the median and were mostly too high, most of all in the magnets Fe and FeSn, at 1.7 and 2.6 times the measured."}, "notes": ["BoltzTraP2 interpolated the bands from 2508 irreducible k-points. The sums over the Fermi surface are at 300 K, without spin–orbit coupling. The plasma frequency is Drude's, unscreened. All electrons are taken to have one mean free path λ, which isn't calculated. Correlations that make electrons heavier are left out."], "structure": {"cell": {"a": 5.425, "c": 4.306}, "sites": [["V", "1a", 0, 0, 0], ["Mo", "1d", "1/3", "2/3", 0.5], ["Rh", "3j", 0.5001, 0.4999, 0], ["Rh", "3k", 0.8342, 0.1658, 0.5]], "relaxed_in": "r²SCAN", "starting_structure": "a calculated one from the Open Quantum Materials Database"}, "values": {"plasma_frequency_eV": 4.74, "rms_fermi_velocity_1e5_m_per_s": 4.38, "resistivity_times_mean_free_path_1e-16_ohm_m2": 10.5, "lowest_plasma_frequency_eV": 4.72, "highest_plasma_frequency_eV": 4.8, "resistivity_times_mean_free_path_along_best_axis_1e-16_ohm_m2": 9.59, "resistivity_times_mean_free_path_along_worst_axis_1e-16_ohm_m2": 11.0}, "ground_state": {"method": "r²SCAN", "program": "dft", "energy_above_hull_meV_per_atom": 0, "magnetic_order": "none"}, "notes_on_the_results": {"notes": ["The plasma frequency is 4.72 eV in the ab plane and 4.80 along c, with a root mean square of 4.74. On their own k-mesh, these sums have 0.62 states per eV and atom at the Fermi level.", "The resistivity times λ is 11.0 × 10⁻¹⁶ Ω m² in the ab plane and 9.59 along c, with a harmonic mean of 10.5."]}, "run_times": {"this_property": ["r²SCAN single point with band energies, 2 runs (8 atoms, 576 k-points): 19 s (bands at 72 k-points) and 27 s (bands at 152 k-points) on 4 vCPUs (AMD EPYC).", "r²SCAN single point with band energies, 9 runs (8 atoms, 576 k-points): from 14 s (bands at 320 k-points) to 24 s (bands at 836 k-points) on 16 vCPUs (AMD EPYC), summing to 2.6 min.", "BoltzTraP2, band interpolation and Boltzmann transport, 5 runs (8 atoms): from 8 s (9 bands, 72 irreducible k-points) to 56 s (10 bands, 2,508 irreducible k-points) on 4 vCPUs (Intel Xeon), summing to 95 s.", "Together these used 51 vCPU-minutes."]}}